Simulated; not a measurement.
{"formula": "CaMgO2", "space_group": "Pnma", "property": "effective masses", "method": {"name": "r²SCAN without spin–orbit coupling or phonons, as the bare bands' conductivity masses, averaged over each edge's carriers at 300 K", "program": "The DFT code and BoltzTraP2 26.3.1", "known_error": "In our tests against HSE06 with spin–orbit coupling, r²SCAN's mean masses were 8% off for the electrons of 12 semiconductors and 13% off for the holes of nine, which were mostly too light."}, "notes": ["A carrier's mass is the harmonic mean over directions.", "The distance to the next band is the least at one k-point, among the states within 0.1 eV of the edge.", "The remaining notes are on the crystal's structure and ground state.", "The gap in r²SCAN is typically 20 to 30% too narrow, by our tests."], "values": {"electron_mass_mₑ": 0.46, "electron_masses_by_direction_mₑ": {"along b": 0.38, "along a": 0.48, "along c": 0.54}, "electron_density_of_states_mass_mₑ": 0.45, "effective_density_of_conduction_states_at_300_K_per_cm3": 7.6e+18, "conduction_bottom_at": "Γ", "distance_to_the_next_conduction_band_eV": 0.17, "hole_mass_mₑ": 1.4, "hole_masses_by_direction_mₑ": {"along a": 0.49, "along b": 8.4, "along c": 40}, "hole_density_of_states_mass_mₑ": 4.0, "effective_density_of_valence_states_at_300_K_per_cm3": 2e+20, "valence_top_at": "Γ", "distance_to_the_next_valence_band_eV": 0.0}, "structure": {"cell": {"a": 5.503, "b": 3.222, "c": 10.611}, "sites": [["Ca", "4c", 0.095, 0.25, 0.1413], ["Mg", "4c", 0.4057, 0.25, 0.8918], ["O", "4c", 0.1436, 0.25, 0.7526], ["O", "4c", 0.223, 0.25, 0.4856]], "relaxed_in": "r²SCAN", "starting_structure": "a calculated one from the Open Quantum Materials Database"}, "ground_state": {"method": "r²SCAN", "program": "dft", "energy_above_hull_meV_per_atom": 102, "magnetic_order": "none"}, "run_times": {"this_property": ["r²SCAN single point with band energies (16 atoms, 60 k-points, bands at 64 k-points): 13 s on 4 vCPUs (AMD EPYC).", "r²SCAN single point with band energies, 5 runs (16 atoms, 60 k-points): from 9 s (bands at 320 k-points) to 13 s (bands at 148 k-points) on 16 vCPUs (AMD EPYC), summing to 54 s.", "BoltzTraP2, band interpolation and Boltzmann transport (16 atoms, 4 bands, 619 irreducible k-points): 23 s on 4 vCPUs (Intel Xeon).", "Together these used 17 vCPU-minutes."]}}